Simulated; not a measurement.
{"formula": "RhPt2Al4", "space_group": "R-3m", "property": "electric field gradients and quadrupole couplings", "method": {"name": "r²SCAN", "program": "dft", "known_error": "These runs use's own PAW data, which differ from the ground state's."}, "notes": ["The gradients are for atoms at rest. Vzz is the tensor's principal value of largest size. A coupling is the size of eQVzz/h, for the isotope's tabulated quadrupole moment Q (Stone, IAEA, INDC(NDS)-0833, 2021). A site's number counts its element's sites in the structure's order.", "Spin–orbit coupling is left out, which can move the gradients at and beside Pt. In our tests it moved some heavy elements' by next to nothing, and Bi's in Bi₂Se₃ by over half.", "We haven't compared a gradient at Pt with measurement, so the known error doesn't cover it."], "caution": "Some of these results are doubtful; see the notes after them.", "values": {"sites": {"Rh": {"Vzz_1e21_V_per_m2": 2.14, "asymmetry": 0.0}, "Pt": {"Vzz_1e21_V_per_m2": -3.62, "asymmetry": 0.0, "Vzz_axis": "along c (towards a neighbouring Al)"}, "Al1": {"Vzz_1e21_V_per_m2": -2.55, "asymmetry": 0.0, "isotope": "27Al", "quadrupole_coupling_size_MHz": 9.04, "highest_NQR_line_MHz": 2.71}, "Al2": {"Vzz_1e21_V_per_m2": 2.66, "asymmetry": 0.0, "isotope": "27Al", "quadrupole_coupling_size_MHz": 9.42, "highest_NQR_line_MHz": 2.83}}}, "structure": {"cell": {"a": 4.22, "c": 20.546}, "sites": [["Rh", "3a", 0, 0, 0], ["Pt", "6c", 0, 0, 0.2509], ["Al", "6c", 0, 0, 0.1285], ["Al", "6c", 0, 0, 0.3791]], "relaxed_in": "r²SCAN", "starting_structure": "a guess, made by putting other elements into another crystal's structure, and relaxing or resizing it with learned potentials"}, "ground_state": {"method": "r²SCAN", "program": "dft", "energy_above_hull_meV_per_atom": 0, "magnetic_order": "none"}, "notes_on_the_results": {"notes": ["By Löwdin's projections in the DFT code, Pt's d orbitals hold 9.04 electrons, and dxy + dx²−y² − (dxz + dyz)/2 − dz² is 0.00, with z along the axis of Vzz. These counts move charge from anions to cations, so they compare only between sites with like neighbours, and to about 0.03 electron. A positive imbalance makes Vzz more positive, but uneven p orbitals, which aren't counted, often outweigh it.", "The gradient at Pt is what is left of large parts that cancel.", "At Rh, Al1 and Al2, a coarser mesh of k-points may change the gradient by up to a quarter, or by 0.04 × 10²¹ V/m² where it is small."]}, "run_times": {"this_property": ["r²SCAN single point with electric field gradients (7 atoms, 4,000 k-points): 99 s on 4 vCPUs (Intel Xeon).", "r²SCAN single point with electric field gradients on a coarser k-mesh as a check (7 atoms, 2,048 k-points): 24 s on 4 vCPUs (Intel Xeon).", "r²SCAN single point (7 atoms, 864 k-points): 21 s on 4 vCPUs (AMD EPYC).", "Together these used 9.6 vCPU-minutes."]}}